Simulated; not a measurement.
{"formula": "LiRhCl4", "space_group": "P2/m", "property": "effective masses", "method": {"name": "r²SCAN+rVV10 without spin–orbit coupling or phonons, as the bare bands' conductivity masses, averaged over each edge's carriers at 300 K", "program": "The DFT code and BoltzTraP2 26.3.1", "known_error": "We have no test on the edges of a gap that may lie between d levels, whose masses depend strongly on the functional."}, "notes": ["The layers lie in the bc plane.", "A carrier's mass is the harmonic mean over directions.", "The distance to the next band is the least at one k-point, among the states within 0.1 eV of the edge.", "Coordinates of k are in the reciprocal axes of the conventional cell.", "The remaining notes are on the crystal's structure and ground state.", "In our tests on compounds of Rh, Ir, Pd, Pt or Au with oxygen or a halogen, the gap in r²SCAN+rVV10 was typically 30 to 50% narrower than HSE06's, which may itself be too wide."], "caution": "Some of these results are doubtful; see the notes after them.", "values": {"electron_mass_mₑ": 1.5, "electron_masses_by_direction_mₑ": {"along b": 0.75, "at 4° from the normal to the ab plane": 2.7, "at 4° from a": 4.4}, "electron_mass_within_layers_mₑ": 1.2, "electron_density_of_states_mass_mₑ": 4.1, "effective_density_of_conduction_states_at_300_K_per_cm3": 2.1e+20, "conduction_bottom_at": "near k = (0.2, 0.24, 0.21)", "distance_to_the_next_conduction_band_eV": 0.48, "hole_mass_mₑ": 2.9, "hole_masses_by_direction_mₑ": {"along b": 1.7, "at 4° from the normal to the ab plane": 3.3, "at 4° from a": 6.5}, "hole_mass_within_layers_mₑ": 2.3, "hole_density_of_states_mass_mₑ": 6.1, "effective_density_of_valence_states_at_300_K_per_cm3": 3.8e+20, "valence_top_at": "zone-boundary point k = (0.5, 0, −0.5)", "distance_to_the_next_valence_band_eV": 0.02}, "structure": {"cell": {"a": 5.572, "b": 3.499, "c": 6.149, "beta": 90.8}, "sites": [["Li", "1a", 0, 0, 0], ["Rh", "1f", 0, 0.5, 0.5], ["Cl", "2m", 0.2335, 0, 0.6488], ["Cl", "2n", 0.2395, 0.5, 0.1873]], "relaxed_in": "r²SCAN+rVV10", "starting_structure": "a calculated one from the Alexandria database"}, "ground_state": {"method": "r²SCAN+rVV10", "program": "dft", "energy_above_hull_meV_per_atom": 27, "magnetic_order": "none"}, "notes_on_the_results": {"notes": ["HSE06 puts the valence top at Γ, so the holes' masses may differ from these.", "The gap of these bands, 1.50 eV, is well under HSE06's with spin–orbit coupling, 2.71, but HSE06 can overstate the gaps of such compounds, so either may be the nearer."]}, "run_times": {"this_property": ["r²SCAN+rVV10 single point with band energies, 2 runs (6 atoms, 80 k-points): 12 s (bands at 130 k-points) and 14 s (bands at 1 k-point) on 4 vCPUs (Intel Xeon).", "r²SCAN+rVV10 single point with band energies, 4 runs (6 atoms, 80 k-points): from 5 s (bands at 253 k-points) to 7 s (bands at 320 k-points) on 16 vCPUs (Intel Xeon), summing to 24 s.", "BoltzTraP2, band interpolation and Boltzmann transport (6 atoms, 4 bands, 634 irreducible k-points): 7 s on 4 vCPUs (AMD EPYC).", "Together these used 8.6 vCPU-minutes."]}}